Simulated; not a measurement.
{"material": "amorphous Al₈₀Si₂₀ oxide", "nominal_atomic_percent": {"Al": 30.77, "O": 61.54, "Si": 7.69}, "how_its_cells_were_made": "The learned potential PET-MAD-S 1.6 cooled 6 melts of about 98 atoms (starting temperature 3200 to 3900 K) at 70 to 85 K/ps, with its pressure corrected to DFT's, to 45% of their starting temperature, and then to 300 K in a few ps. VASP, in r²SCAN+rVV10 without spin, then relaxed each glass's atoms and volume at 0 K. Springs kept the hot anions from pairing. So fast a quench leaves more disorder than a real glass has, and the composition may really crystallise or unmix.", "cell": "Number 5 of 6. One cell's values scatter about the glass's.", "atoms_in_the_cell": {"Al": 30, "O": 61, "Si": 8}, "structure": {"method": "A learned potential's quench, last relaxed in r²SCAN+rVV10 by our DFT code.", "cubic_cell_side_angstrom": 10.289, "positions_angstrom": {"Al": [[0.91, 4.83, 5.31], [0.19, 2.79, 0.34], [5.11, 2.02, 9.9], [8.89, 10.08, 0.59], [9.58, 6.75, 0.37], [2.91, 9.36, 4.64], [9.35, 1.57, 8.47], [9.63, 6.13, 7.79], [6.91, 3.93, 3.57], [1.14, 0.04, 2.59], [4.48, 0.97, 6.58], [7.98, 3.86, 0.4], [6.38, 6.53, 10.25], [1.57, 0.24, 7.25], [0.6, 8.01, 5.77], [4.04, 4.04, 5.05], [4.62, 1.72, 4.11], [9.65, 4.98, 2.65], [4.69, 7.52, 2.79], [7.55, 6.88, 3.97], [7.63, 1.45, 5.56], [8.34, 3.79, 6.47], [2.73, 2.84, 8.4], [1.55, 2.76, 3.57], [3.21, 2.36, 1.47], [3.39, 8.7, 8.5], [9.2, 9.09, 8.29], [1.49, 7.12, 3.13], [6.46, 10.07, 8.15], [1.78, 0.75, 10.05]], "O": [[9.57, 4.05, 1.23], [4.59, 9.68, 7.58], [5.62, 0.28, 9.73], [4.07, 5.55, 5.86], [8.4, 0.24, 4.6], [5.68, 7.34, 6.68], [0.34, 6.03, 9.28], [8.76, 2.15, 6.89], [2.34, 0.46, 1.4], [4.65, 3.04, 8.32], [4.08, 0.26, 4.93], [3.3, 2.35, 3.23], [4.67, 2.54, 5.67], [1.84, 9.24, 6.04], [9.91, 8.43, 4.45], [7.75, 3.18, 4.92], [6.89, 4.24, 7.28], [5.09, 9.06, 2.02], [2.63, 6.08, 0.14], [9.4, 8.44, 10.06], [0.12, 6.53, 2.03], [8.19, 0.21, 9.08], [10.16, 0.16, 7.61], [8.04, 5.35, 3.28], [7.59, 8.83, 7.42], [6.57, 8.26, 10.15], [4.0, 8.49, 10.07], [6.28, 1.43, 3.66], [10.09, 7.76, 7.29], [1.05, 1.13, 3.93], [3.29, 1.92, 9.94], [7.97, 6.45, 8.17], [8.0, 6.77, 5.63], [9.0, 2.98, 9.51], [2.26, 3.78, 5.05], [2.28, 4.55, 8.21], [3.9, 7.92, 4.6], [1.46, 2.89, 1.64], [10.25, 0.91, 0.26], [7.52, 0.52, 1.41], [5.24, 4.13, 3.76], [0.22, 4.11, 3.85], [2.05, 9.83, 8.81], [5.11, 1.75, 1.39], [1.22, 6.54, 4.87], [9.75, 9.76, 2.27], [5.17, 6.37, 1.35], [6.47, 3.3, 9.81], [7.97, 5.79, 0.4], [5.47, 5.59, 9.09], [7.77, 8.33, 3.08], [1.09, 2.27, 9.03], [5.8, 6.75, 4.04], [9.87, 4.84, 6.58], [7.28, 3.11, 1.99], [3.86, 4.02, 1.14], [3.09, 6.42, 2.59], [6.36, 0.93, 6.76], [2.77, 1.51, 7.14], [1.94, 8.83, 3.24], [2.54, 7.2, 8.04]], "Si": [[5.31, 9.17, 0.4], [6.59, 1.59, 2.08], [8.88, 9.36, 3.64], [2.07, 5.95, 8.94], [7.27, 7.29, 6.96], [3.7, 5.57, 1.24], [5.86, 4.15, 8.49], [4.83, 6.85, 5.4]]}}, "density": {"method": "The volume that VASP's r²SCAN+rVV10 gave after the learned potential's quench.", "known_error": "It was 4% from the measured density (root mean square) in 45 oxide glasses and dense films.", "g_per_cm3": 3.06}, "thermal_conductivity": {"method": "Calculated by the harmonic theory of Allen and Feldman, in r²SCAN+rVV10 without spin, by our plane-wave PAW DFT code. That relaxed the cell's atoms again at its volume, to 0.003 eV/Å, and found its force constants by perturbation theory, at 500 eV and Γ. They were interpolated to 4×4×4 wavevectors, with the long-ranged forces of the Born charges. A mode's diffusivity sums its couplings to the others by the heat flux, and we gave that sum's delta function a Gaussian's standard deviation of 1.6 meV, which is four spacings of the lower half of the modes. The modes have Bose–Einstein statistics, and the structure is frozen at every temperature. Anharmonicity, the long free paths of sound waves, any electrons' heat and a film's interfaces are left out.", "known_error": "It usually reads low, and it failed its check on films. For about 55 bulk oxide glasses at room temperature, it gave a median 0.8 of the measured value, and 0.65 to 1.1 for eight in ten. About a quarter of those were measured as diffusivities, which we multiplied by our own heat capacities. For 19 oxide and nitride films the median was 0.8 too, but that range was 0.5 to 1.6, and it predicted the changes between one laboratory's films no better than assuming none. In–Zn and In–Ga–Zn oxides read 0.45 to 0.75, and no oxide of Hf or Zr could be checked. Other temperatures are nearly unchecked, and the cold values can be much lower still, as Si₃N₄'s was at 100 K.", "at_300_k_w_per_m_k": 1.37, "along_x_y_and_z_at_300_k_w_per_m_k": [1.37, 1.48, 1.27], "by_temperature_w_per_m_k": {"100 K": 0.538, "150 K": 0.843, "200 K": 1.08, "250 K": 1.25, "300 K": 1.37, "400 K": 1.54, "500 K": 1.63, "600 K": 1.69}}, "dielectric_response": {"method": "Perturbation theory in r²SCAN+rVV10 by our DFT code, on a shifted 2×2×2 mesh, with the ions' part from the harmonic modes at Γ. One soft mode can dominate that part in a cell.", "known_error": "These weren't themselves checked against measurements. In 356 oxide cells both constants were a median 2% above those of a method in VASP, whose static constant erred by about 25% against measured oxides. That one was 1.6 to 1.8 times too high for five of nine films with much La or Zr, and only 0.4 to 0.6 of the four highest measured constants, those of Nb₂O₅, SrTa₂O₆, LaLuO₃ and a bismuth borate.", "electronic_dielectric_constant": 2.74, "static_dielectric_constant": 8.72, "mean_born_charges_e": {"Al": 2.79, "O": -1.79, "Si": 3.18}}, "run_times": ["r²SCAN+rVV10 relaxation, perturbation theory with a field and Allen–Feldman sums in our DFT code (99 atoms): 357 s on 16 vCPUs (AMD EPYC)."]}